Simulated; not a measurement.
{"step": "CH3CH2CHC* → CH3CHCHC* + H*", "face": "η₂-CuAl(001)", "about": "Part of a network of reactions for the thermal atomic layer deposition of CuAl on itself. The slab was cut from the crystal at rev-vdW-DF2's lattice (a = 12.064, b = 4.085, c = 6.914 Å), and is 11.3 Å thick, with its lowest 70% of atoms held and Al and Cu outermost. That cell is monoclinic, with β = 124.9°. In rev-vdW-DF2 it had the lowest surface energy of 43 endings of 6 low-index faces that aren't polar, each in its smallest cell, at chemical potentials midway between those of the film's equilibria with its two neighbouring solids. In rev-vdW-DF2's tests of this slab with Cl, CO and an adatom, a finer k-mesh than the energies' moved an energy of adsorption by up to 0.02 eV (1.6%), a wider cell (where the site was the same) by 0.01 eV (1.1%), and more held layers by 0.05 eV (3.6%), where the percentages are of those energies' mean size. The film is taken to be this form of the crystal, though it may grow in another, or be amorphous.", "method": "Plane-wave PAW DFT in our DFT code. rev-vdW-DF2 made the structures and vibrations, from starts that learned potentials proposed, and r²SCAN+rVV10, optB88-vdW and RPBE are single points on those structures. optB88-vdW is close kin to rev-vdW-DF2, so their agreement shows little, and RPBE has no dispersion, so it binds large fragments too weakly. A star marks what is adsorbed. Each fragment is alone in its cell on a clean face, where a film that grows is crowded and rough. Energies are electronic, with no zero-point energy unless they say so. The slab is Al60Cu55, with its lowest 80 atoms held, in a cell of 1.23 nm² by 30 Å, with a dipole correction. Its k-mesh is 2×2 shifted for structures and 3×3 shifted for energies, which are extrapolated from a Gaussian smearing of 0.2 eV. Each energy had a search for lower electronic states. rev-vdW-DF2's also tested for a magnet, and the other methods have spin only where it found one. Wavenumbers are with the slab held still, so by the reduced mass the stretch of a bond to one of its atoms is too low, by up to about half where that atom is much the lighter. Reactants and products are each at their lowest found, and apart, from runs that aren't among those timed here. Atoms count as bonded within 1.22 times the sum of their covalent radii plus 0.1 Å, and hollows of different stacking aren't told apart.", "search": "The learned potential PET-MAD began 18 scans and 40 guesses with the bonds half made, and refined the lowest, which it also tried at 24 other places. Another learned potential climbed from 32 copies of the lowest tops. DFT tried 4 of the lowest paths, and a lower one may exist. Moves between sites and conformers are taken to be faster than the step. One calculator jumped between all these structures, which is the likely cause of any warning on its trajectory's energy.", "known_errors": ["Against 15 barriers of small molecules on Ru, Rh, Ir and NiAl, derived from measurements (three are those of functionals that match molecular beams, one of them RPBE), the mean absolute error was 0.41 eV (46% of the mean size) in rev-vdW-DF2, 0.50 (55%) in r²SCAN+rVV10, 0.35 (39%) in optB88-vdW and 0.16 (18%) in RPBE. On average rev-vdW-DF2 put the 7 from the gas 0.56 eV (77%) too low, the 5 splittings on the surface 0.29 eV (31%) too low and the 3 recombinations 0.28 eV (22%) too high. In rev-vdW-DF2, 29 differences between them of over 0.2 eV (0.87 on average) were 58% off, and 86% had the right sign. So rev-vdW-DF2 missed our pass mark (0.2 eV and 25%, with differences under 50% off and 85% right in sign). RPBE met it. Trends between faces are barely tested. No measured case had a halogen, a precursor or a large ligand, or was on Mo or a silicide.", "A random 162 steps were searched again on PET-MAD alone, about three times as hard and from another seed. In rev-vdW-DF2 its top was over 0.1 eV lower (about 14% of a typical barrier) in 24, and that much higher in 11. Only 10 of the lower ones were converged saddles that lead to the products, and those were at most 0.5 eV lower.", "As a test of the program alone, VASP made r²SCAN+rVV10 single points on the same structures for 1099 steps of smaller fragments without spin. Its barriers differed from our DFT code's by a mean 0.004 eV (0.6% of their mean size), and by at most 0.03."], "outcome": "The top is a saddle that was converged on DFT's forces, with a negative curvature along its mode. DFT relaxations from its two sides gave the structures before and after it. Those could stop at 0.05 eV/Å, so either may be a shelf and no true minimum.", "top_above_the_reactants_eV": {"rev-vdW-DF2": 1.07, "r²SCAN+rVV10": 1.24, "optB88-vdW": 1.05, "RPBE": 1.23, "range": "0.19 eV, 17% of their mean size (0.19 eV without RPBE)"}, "reaction_energy_eV": {"rev-vdW-DF2": 0.19, "r²SCAN+rVV10": 0.26, "optB88-vdW": 0.13, "RPBE": 0.24, "range": "0.13 eV, 63% of their mean size (0.13 eV without RPBE)", "signs": "agree"}, "rates": {"about": "By transition-state theory, at kT/h over the highest in free energy of the top and the two sides, with no tunnelling, diffusion or count of equivalent paths. Where two fragments meet, a constant is per site, and is to be multiplied by both coverages. The adsorbate's atoms vibrate harmonically on a rigid slab, with imaginary modes and those under 50 cm⁻¹ raised to that, which understates the entropy of what is loosely bound.", "°C": [200, 300, 400], "forward": {"rev-vdW-DF2_zero_point_change_to_the_top_eV": -0.18, "rev-vdW-DF2_prefactor_over_the_top_at_300_°C_per_s": "2.5e+12", "log10_rate_constant_per_s": {"rev-vdW-DF2": [2.9, 4.6, 5.8], "r²SCAN+rVV10": [1.1, 3.1, 4.5], "optB88-vdW": [3.1, 4.8, 6.0], "RPBE": [1.2, 3.2, 4.6], "range": [2.0, 1.7, 1.5], "range_without_RPBE": [2.0, 1.7, 1.5]}}, "backward": {"rev-vdW-DF2_zero_point_change_to_the_top_eV": -0.02, "rev-vdW-DF2_prefactor_over_the_top_at_300_°C_per_s": "4.3e+12", "log10_rate_constant_per_s": {"rev-vdW-DF2": [3.4, 5.0, 6.2], "r²SCAN+rVV10": [2.4, 4.2, 5.4], "optB88-vdW": [3.0, 4.7, 5.9], "RPBE": [2.2, 4.1, 5.4], "range": [1.2, 0.9, 0.8], "range_without_RPBE": [1.0, 0.8, 0.8]}}}, "in_rev-vdW-DF2": {"apart": {"CH3CH2CHC*": "C to 2 Al and 1 Cu; C to 1 Cu", "CH3CHCHC*": "C to 2 Al and 2 Cu; C to 1 Al (×2)", "H*": "H to 1 Al"}, "along_the_path": {"before": {"eV_against_the_top_on_the_structures_mesh": -1.02, "parting_C4–H6_Å": 1.1, "bonded": "C to 2 Al and 1 Cu"}, "top": {"eV_against_the_top_on_the_structures_mesh": 0.0, "parting_C4–H6_Å": 1.7, "bonded": "C to 2 Al and 1 Cu; H to 1 Al"}, "after": {"eV_against_the_top_on_the_structures_mesh": -0.84, "parting_C4–H6_Å": 4.31, "bonded": "C to 2 Al and 2 Cu; H to 1 Al"}}, "at_the_top": {"bonds_to_the_slab_Å": {"C1–Al(s)": [1.96, 2.0], "C1–Cu(s)": [2.08], "H6–Al(s)": [1.74]}, "own_bonds_Å": {"C1–C2": 1.43, "C2–C4": 1.41, "C4–C7": 1.5}, "bader_charge_e": -2.01, "bader_charges_e": {"C1": -1.49, "C2": -0.04, "C4": -0.02, "C7": 0.02}, "work_function_eV": {"clean": 4.09, "with_it": 3.99}, "d_band_centre_of_the_bonded_atoms_when_clean_eV": -3.45, "largest_move_of_a_slab_atom_Å": 0.32, "wavenumbers_cm-1": "906i 90 128 140 178 190 279 399 471 487 630 706 793 897 914 973 1032 1117 1193 1254 1329 1381 1403 1417 1431 2828 2935 2968 3009 3055", "structure_Å": "C1 0.00 0.00 1.17; C2 0.81 -0.51 2.22; H3 0.63 -1.54 2.57; C4 1.90 0.14 2.85; H5 2.34 -0.39 3.69; H6 3.28 -0.12 1.90; C7 2.04 1.63 2.86; H8 2.93 1.95 3.43; H9 1.15 2.12 3.28; H10 2.16 2.04 1.83; Al(s) -1.25 -1.06 0.02; Cu(s) 1.28 -0.83 -0.24; Al(s) 0.28 1.60 0.07; Al(s) 3.79 -0.53 0.29"}}, "run_times": ["a search for a fragment's poses with the learned potential PET-MAD (125 atoms): 672 s on 16 vCPUs (Intel Xeon).", "a search for a step's saddles with the learned potential PET-MAD (125 atoms): 870 s on 16 vCPUs (AMD EPYC).", "rev-vdW-DF2 search for a saddle and its ends in our DFT code, with the learned potential PET-MAD choosing the steps, 2 runs (125 atoms): 813 to 1,321 s each on 16 vCPUs (AMD EPYC).", "rev-vdW-DF2 relaxation of a slab in our DFT code (115 atoms): 109 s on 16 vCPUs (Intel Xeon).", "rev-vdW-DF2 single point on a slab in our DFT code, with a search for lower electronic states, 3 runs (115 to 125 atoms): 36 to 527 s each on 16 vCPUs (AMD EPYC).", "r²SCAN+rVV10 single point on a slab in our DFT code, with a search for lower electronic states, 2 runs (115 to 125 atoms): 228 to 280 s each on 16 vCPUs (AMD EPYC).", "optB88-vdW single point on a slab in our DFT code, with a search for lower electronic states, 2 runs (115 to 125 atoms): 99 to 135 s each on 16 vCPUs (AMD EPYC, Intel Xeon).", "RPBE single point on a slab in our DFT code, with a search for lower electronic states, 2 runs (115 to 125 atoms): 83 to 85 s each on 16 vCPUs (AMD EPYC, Intel Xeon).", "searches for saddles and their ends with a learned potential, and not DFT (125 atoms): 34 s on one shared H100.", "rev-vdW-DF2 force constants of an adsorbate by finite differences in our DFT code, 2 runs (125 atoms): 655 to 747 s each on 16 vCPUs (AMD EPYC)."]}